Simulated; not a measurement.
{"formula": "Gd2O3", "space_group": "P-3m1", "property": "shifts of the vibrations at Γ with pressure", "method": {"name": "harmonic modes at Γ, from force constants by displacements in r²SCAN, in cells with 2% less and more volume, with the shape and atoms relaxed, in the same magnetic order", "program": "The DFT code, with our own scripts for the modes and their slopes", "known_error": "We haven't tested a magnet's slopes against measurement, but in 14 insulators without moments, half of 62 measured slopes, all under 10 cm⁻¹ per GPa, were met within 0.4."}, "notes": ["A Grüneisen parameter is −d ln ν/d ln V, and a slope is that times the frequency over the bulk modulus, both at zero pressure and 0 K.", "In our tests, two codes' Grüneisen parameters differed by up to 0.15 for lines above 170 cm⁻¹, and mostly by up to 0.4 for those from 90 to 150, and none under 90 was compared. For a line near 90 cm⁻¹ that pressure softens fast, they were −5.9 and −4.4.", "Polar modes are taken at their transverse frequencies.", "The magnetic order lowers the symmetry, and so splits some lines. Their means are given.", "The remaining notes are on the crystal's structure and ground state.", "A real form can lie above another if it is made at high pressure or temperature. DFT can also misrank two forms, as r²SCAN puts rutile above anatase, and hcp Co above bcc.", "The gap in r²SCAN is typically 20 to 30% too narrow, by our tests.", "r²SCAN can choose the wrong magnetic order, or give one to a crystal that really has none."], "caution": "The crystal's structure or ground state is in some doubt; see the notes after the results.", "structure": {"cell": {"a": 3.726, "c": 5.902}, "sites": [["Gd", "2d", "1/3", "2/3", 0.2481], ["O", "1a", 0, 0, 0], ["O", "2d", "1/3", "2/3", 0.6457]], "relaxed_in": "r²SCAN", "starting_structure": "a calculated one from the Materials Project"}, "values": {"highest_mode_slope_cm-1_per_GPa": 3.5, "highest_mode_gruneisen_parameter": 1.03, "least_gruneisen_parameter_of_modes_from_50_cm-1": 0.85, "modes": [{"frequency_cm-1": 104, "symmetry": "Eg", "allowed_in": "Raman", "gruneisen_parameter": 1.6, "slope_cm-1_per_GPa": 1.2, "kinetic_energy_and_motion": "Gd 98%"}, {"frequency_cm-1": 189, "symmetry": "A1g", "allowed_in": "Raman", "gruneisen_parameter": 1.62, "slope_cm-1_per_GPa": 2.2, "kinetic_energy_and_motion": "Gd 97%"}, {"frequency_cm-1": 208, "symmetry": "Eu", "allowed_in": "infrared", "gruneisen_parameter": 4.36, "slope_cm-1_per_GPa": 6.5, "kinetic_energy_and_motion": "O 92%; stretches Gd–O"}, {"frequency_cm-1": 225, "symmetry": "A2u", "allowed_in": "infrared", "gruneisen_parameter": 3.03, "slope_cm-1_per_GPa": 4.9, "kinetic_energy_and_motion": "O 87%; stretches Gd–O"}, {"frequency_cm-1": 429, "symmetry": "Eu", "allowed_in": "infrared", "gruneisen_parameter": 1.37, "slope_cm-1_per_GPa": 4.2, "kinetic_energy_and_motion": "O 95%"}, {"frequency_cm-1": 451, "symmetry": "A1g", "allowed_in": "Raman", "gruneisen_parameter": 0.85, "slope_cm-1_per_GPa": 2.7, "kinetic_energy_and_motion": "O 97%"}, {"frequency_cm-1": 473, "symmetry": "Eg", "allowed_in": "Raman", "gruneisen_parameter": 1.2, "slope_cm-1_per_GPa": 4.0, "kinetic_energy_and_motion": "O 98%"}, {"frequency_cm-1": 475, "symmetry": "A2u", "allowed_in": "infrared", "gruneisen_parameter": 1.03, "slope_cm-1_per_GPa": 3.5, "kinetic_energy_and_motion": "O 99%"}], "bulk_modulus_GPa": 140, "percent_change_of_axes_for_1_percent_of_volume": {"a": 0.21, "c": 0.57}}, "measured": ["Measured on Gd2O3 (Ia-3): bulk modulus 134 GPa (powder, equation of state).", "Measured on Gd2O3 (C-type cubic, Ia-3): bulk modulus 118 GPa (Birch-Murnaghan fit with B0' = 13.9, high-pressure XRD).", "Measured on Gd2O3 (C-type cubic, Ia-3): bulk modulus 188 GPa (B0' fixed at 4)."], "ground_state": {"method": "r²SCAN", "program": "dft", "energy_above_hull_meV_per_atom": 30, "magnetic_order": "antiferromagnetic"}, "notes_on_the_results": {"notes": ["A separate calculation of its harmonic spectrum, by frozen waves, found no imaginary mode at its own wavevectors.", "The remaining notes are on the crystal's structure and ground state.", "The crystal lies 30 meV per atom above another structure of this formula, a measured one (COD 4004084) in space group Ia-3."]}, "run_times": {"this_property": ["r²SCAN relaxation in a fixed cell, 9 runs (10 atoms, 288 k-points, spin-polarised): from 14 s (1 step) to 25 s (4 steps) on 16 vCPUs (AMD EPYC), summing to 2.7 min.", "r²SCAN finite-difference Γ-point phonons with their ground state, 3 runs (10 atoms, 60 k-points, spin-polarised): 66 to 69 s each on 16 vCPUs (AMD EPYC), summing to 3.4 min.", "Together these used 98 vCPU-minutes."]}}